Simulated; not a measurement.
{"formula": "V5Cr4Fe", "space_group": "P4/mmm", "property": "magnetocrystalline anisotropy and orbital moments", "method": {"name": "r²SCAN with spin–orbit coupling, in the projected form, by second variation, summed by tetrahedra", "program": "dft", "known_error": "On 20 ferromagnetic metals in our tests, given their measured structures and orders, it had the measured easy direction for 16 and the anisotropy constant within a factor of two for 10, but another order can reverse its sign. r²SCAN has no unique form for spins that can tilt. On 60 random magnets with small cells, in the DFT code but with smearing, older PAW data and coarser k-meshes, the spin–orbit part in its multicollinear form, which we trust less, differed from the projected form's by a median of 21%, and had the other sign for 6. In the projected form, second variation came within 10% of self-consistent runs for 56 of the 58 of those that had both."}, "notes": ["The anisotropy is for 0 K, and includes the dipolar energy. We haven't tested the orbital moments against measurements.", "The remaining notes are on the crystal's structure and ground state.", "r²SCAN puts the magnetic metals Cr, Fe and Co too low in energy beside many of their compounds, so one that has been made can seem unstable, most of all where that element is among its competing phases.", "r²SCAN can give a metal moments that are too large, or that the real one lacks, and can choose the wrong order."], "values": {"anisotropy_constant_MJ_per_m3": -0.059, "anisotropy_energy_meV_per_magnetic_atom": -0.0047, "easy_plane_at_right_angles_to": "c", "direction_is_clear_of_the_k_point_error": true, "field_that_turns_it_out_of_the_plane_T": 0.63, "spin_magnetisation_T": 0.23, "orbital_moments_μB": {"spins along c": {"V1": -0.012, "V2": -0.015, "V3": -0.02, "Cr1": -0.008, "Cr2": -0.006, "Fe": 0.04}, "spins along a": {"V1": -0.013, "V2": -0.015, "V3": -0.021, "Cr1": -0.008, "Cr2": -0.006, "Fe": 0.039}}}, "structure": {"cell": {"a": 2.947, "c": 14.618}, "sites": [["V", "1a", 0, 0, 0], ["V", "2g", 0, 0, 0.2003], ["V", "2g", 0, 0, 0.4005], ["Cr", "2h", 0.5, 0.5, 0.1007], ["Cr", "2h", 0.5, 0.5, 0.3024], ["Fe", "1d", 0.5, 0.5, 0.5]], "relaxed_in": "r²SCAN", "starting_structure": "a calculated one from the Open Quantum Materials Database"}, "ground_state": {"method": "r²SCAN", "program": "dft", "energy_above_hull_meV_per_atom": 14, "magnetic_order": "ferrimagnetic"}, "notes_on_the_results": {"notes": ["In the calculated order, spins are opposed in all of the Cr2–V3 pairs at 2.53 Å and in all of the Fe–V3 pairs at 2.54 Å. An element's sites are numbered as they come in the structure. The real crystal's pattern can be another.", "Spin–orbit coupling is added to the collinear state by second variation. In r²SCAN the spin moments within atomic spheres are V1 −0.97, V2 −1.07, V3 −1.33, Cr1 1.68, Cr2 1.69, Fe 2.23 μB. The magnetic atoms are taken to be those of V1, V2, V3, Cr1, Cr2 and Fe.", "The spins lie in the plane at right angles to c. Along c they cost 0.0047 meV per magnetic atom more, so K = −0.059 MJ/m³, to within about 0.003 from the k-points and how they are summed.", "In meV per magnetic atom, the energy along a less that along c is made of −0.0055 from spin–orbit coupling in second variation with smearing, −0.0004 from removing the smearing and +0.0012 from the dipolar fields between the atoms (without a sample's shape). Half the change in each element's spin–orbit energy is V −0.0007, Cr −0.0034, Fe −0.0014. That splits what two elements cause together equally between them, and would add up to the first part if second order were exact.", "Orbital moments are means over a site's atoms, projected on orthogonalised (Löwdin) atomic orbitals, in second variation, and positive where parallel to the atom's spin.", "As a magnet it has no easy axis, and so no magnetic hardness.", "The dipolar part is summed over the spin density of the run without spin–orbit coupling. It leaves out each atom's field on itself, taking an atom to be all the points that lie nearest to it. With touching spheres as the atoms, it would be +0.0014 meV per magnetic atom, in place of +0.0012.", "In its projected form, r²SCAN sees the spin density only along the direction that is being tested, so a tilt of the spins away from that direction has no exchange field.", "The finest k-mesh has 4,056 points. The directions' energies are summed on it by tetrahedra, which have no smearing but converge more slowly with the k-mesh. The density, the spin and orbital moments and the elements' shares have a Gaussian smearing of 0.1 eV. The PAW data and the cutoff, of 561 eV, are the defaults of the DFT code."]}, "run_times": {"this_property": ["r²SCAN single point (10 atoms, 507 k-points, spin-polarised): 65 s on 4 vCPUs (Intel Xeon).", "NumPy and SciPy, dipolar sum over the spin density: 44 s on 4 vCPUs (Intel Xeon).", "r²SCAN single point with force-theorem magnetic anisotropy, continued from the converged state (10 atoms, 507 k-points, 4,056-point k-mesh for the non-self-consistent bands, spin-polarised): 9.3 min on 4 vCPUs (Intel Xeon).", "Together these used 45 vCPU-minutes."]}}